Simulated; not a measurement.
{"formula": "CH4N2S", "space_group": "Pnma", "property": "electric field gradients and quadrupole couplings", "method": {"name": "r²SCAN+rVV10", "program": "dft", "known_error": "In our tests on 74 crystals, 83 quadrupole couplings of various elements lay typically 10% from the measured ones, and within 25% four times in five, though small ones can be far off."}, "notes": ["The gradients are for atoms at rest. Vzz is the tensor's principal value of largest size. A coupling is the size of eQVzz/h, for the isotope's tabulated quadrupole moment Q (Stone, IAEA, INDC(NDS)-0833, 2021). A site's number counts its element's sites in the structure's order.", "Our tests had no ²H, and no ¹⁴N in a molecule. Where water or a CH₃, NH₃ or NH₄ group turns, a measured coupling is an average, and can be far smaller.", "The remaining notes are on the crystal's structure and ground state.", "In a crystal of molecules, the gap in r²SCAN+rVV10 was typically 35 to 45% narrower than by G₀W₀ in our tests."], "structure": {"cell": {"a": 7.338, "b": 8.417, "c": 5.365}, "sites": [["C", "4c", 0.0992, 0.25, 0.1677], ["H", "8d", 0.0922, 0.009, 0.2133], ["H", "8d", 0.1817, 0.1171, 0.4632], ["N", "8d", 0.1367, 0.1142, 0.2847], ["S", "4c", 0.5094, 0.25, 0.6267]], "relaxed_in": "r²SCAN+rVV10", "starting_structure": "a measured one from the Crystallography Open Database"}, "values": {"sites": {"C": {"Vzz_1e21_V_per_m2": 3.15, "asymmetry": 0.29}, "H1": {"Vzz_1e21_V_per_m2": 3.18, "asymmetry": 0.18, "isotope": "2H", "quadrupole_coupling_size_MHz": 0.22, "highest_NQR_line_MHz": 0.175}, "H2": {"Vzz_1e21_V_per_m2": 3.51, "asymmetry": 0.18, "isotope": "2H", "quadrupole_coupling_size_MHz": 0.242, "highest_NQR_line_MHz": 0.193}, "N": {"Vzz_1e21_V_per_m2": -7.36, "asymmetry": 0.35, "Vzz_axis": "at 86° to the line to its nearest atom, an H", "isotope": "14N", "quadrupole_coupling_size_MHz": 3.64, "highest_NQR_line_MHz": 3.04}, "S": {"Vzz_1e21_V_per_m2": 21.8, "asymmetry": 0.32, "isotope": "33S", "quadrupole_coupling_size_MHz": 36.7, "highest_NQR_line_MHz": 18.6}}}, "ground_state": {"method": "r²SCAN+rVV10", "program": "dft", "energy_above_hull_meV_per_atom": 20, "magnetic_order": "none"}, "notes_on_the_results": {"notes": ["By Löwdin's projections, N's p orbital along the axis of Vzz holds 1.65 electrons, and the two across it 1.28 each on average. These counts move charge from anions to cations, so they compare only between sites with like neighbours, and to about 0.03 electron. In our tests such counts followed large changes of a gradient, but not always those of about 10%.", "The remaining notes are on the crystal's structure and ground state.", "Its volume ends 8% smaller than in the measured structure from which it began. The calculation leaves out thermal and zero-point expansion."]}, "run_times": {"this_property": ["r²SCAN+rVV10 single point with electric field gradients (32 atoms, 120 k-points): 7 s on 16 vCPUs (AMD EPYC).", "r²SCAN+rVV10 single point (32 atoms, 120 k-points): 10 s on 16 vCPUs (AMD EPYC).", "Together these used 4.5 vCPU-minutes."]}}